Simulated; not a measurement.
{"formula": "Bi3O4Br", "space_group": "Pnna", "property": "orbital make-up of the electronic states", "method": {"name": "r²SCAN, with Löwdin's projections of the states", "program": "our DFT code", "known_error": "In our tests on 61 crystals, our DFT code and VASP agreed within 0.05 eV on a centre and 1 point on a share nine times in ten, but another choice of orbitals often changes a share by 10 to 60% of itself, and typically moves a centre by 0.1 eV, or by 0.3 for an early metal's d and 0.7 for a metal's p."}, "notes": ["Our DFT code projects the states on free atoms' orbitals, made orthogonal by Löwdin's method, and our own script averages over energy, so counts and shares are approximate.", "A shell's centre is the mean energy of the middle 80% of its filled states, over all its element's atoms, and its marks are the means around their 10% and 90% points. Its count includes its share of the bonds, so a formally empty shell has one too.", "What a shell has below the lowest energy that is counted, as in the 2s bands of N, O and F, is left out, so its count can be short.", "Energies are from the valence-band top, and states are counted down to −12 eV, or −17 for Bi 6s. A shell may have gaps between its marks, so its centre is a mean and needn't be a level. Weight in a distant band can pull a mark far out, and the centre too.", "The shares of the highest filled and the lowest empty state are means over any states that are degenerate with them. Those within 0.3 eV can differ, since a flatter band nearby can outweigh that state.", "The rest of the states lies in shells that aren't named, such as most elements' outer s, or in no orbital, as between the atoms.", "These states are calculated without spin–orbit coupling, which would split Bi 6p and Br 4p.", "The remaining notes are on the crystal's structure and ground state.", "With spin–orbit coupling a gap in r²SCAN is usually too narrow, so it needn't be nearer the real one than the gap without."], "caution": "The crystal's structure or ground state is in some doubt; see the notes after the results.", "values": {"filled_shells": {"Bi 6s": {"electrons_per_atom": 1.7, "centre_eV": -8.11, "lower_mark_eV": -10.1, "upper_mark_eV": -1.0}, "Bi 6p": {"electrons_per_atom": 1.4, "centre_eV": -3.29, "lower_mark_eV": -4.6, "upper_mark_eV": -1.3}, "O 2p": {"electrons_per_atom": 5.0, "centre_eV": -2.37, "lower_mark_eV": -5.6, "upper_mark_eV": -0.7}, "Br 4p": {"electrons_per_atom": 5.6, "centre_eV": -1.54, "lower_mark_eV": -3.2, "upper_mark_eV": -0.7}}, "shares_within_0.3_eV_of_the_valence_band_top_percent": {"O 2p": 68, "Bi 6s": 17, "Br 4p": 8, "Bi 6p": 5, "the rest": 2}, "shares_within_0.3_eV_of_the_conduction_band_bottom_percent": {"Bi 6p": 73, "O 2p": 6, "Bi 6s": 2, "Br 4p": 1, "the rest": 19}, "shares_of_the_highest_filled_state_percent": {"O 2p": 74, "Bi 6s": 18, "Bi 6p": 3, "Br 4p": 2, "the rest": 3}, "shares_of_the_lowest_empty_state_percent": {"Bi 6p": 75, "O 2p": 2, "Bi 6s": 2, "the rest": 21}}, "structure": {"cell": {"a": 5.755, "b": 19.218, "c": 5.743}, "sites": [["Bi", "4c", 0.25, 0, 0.2012], ["Bi", "8e", 0.1979, 0.1412, 0.7039], ["O", "8e", 0.0222, 0.59, 0.961], ["O", "8e", 0.0769, 0.0629, 0.9306], ["Br", "4d", 0.2203, 0.25, 0.25]], "relaxed_in": "r²SCAN", "starting_structure": "a measured one from the Crystallography Open Database"}, "ground_state": {"method": "r²SCAN", "program": "our DFT code", "energy_above_hull_meV_per_atom": 4, "magnetic_order": "none"}, "notes_on_the_results": {"notes": ["The remaining notes are on the crystal's structure and ground state.", "The ground state's band edges weren't searched for again with spin–orbit coupling, so its gap with that may be too wide.", "Without spin–orbit coupling, a wide gap in r²SCAN of an oxide of Bi is typically within about 10% of the measured edge of absorption."]}, "run_times": {"this_property": ["Our DFT code, r²SCAN single point with density of states (32 atoms, 75 k-points, 300-point k-mesh for the density of states): 80 s on 16 vCPUs (AMD EPYC)."]}}